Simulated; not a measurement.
{"formula": "ScNb2Ru5B2", "space_group": "Cmmm", "property": "Bader charges", "method": {"name": "r²SCAN, with Bader's analysis of the density", "program": "our DFT code", "known_error": "In our tests on over 100 crystals, our DFT code's and VASP's mean charges of an element differed by 0.01 e in the median, and by about 0.3 e at most, in perchlorates, where our DFT code's match a calculation with all the electrons."}, "notes": ["Sites are numbered by element in the order of the structure's list, and are given only where an element's atoms differ by 0.05 e or more.", "A Bader charge is not an oxidation state: in a salt it's usually smaller, and in an alloy it also counts how the atoms share the space.", "Our own script averages the atoms' charges, and gives any maximum of the density on a bond between two like atoms of a non-metal or metalloid to those atoms.", "Electrons between the atoms, as in an electride, count as an atom's unless the density has a maximum there."], "values": {"mean_charges_e": {"Sc": 1.61, "Nb": 1.3, "Ru": -0.72, "B": -0.3}, "charges_of_unlike_sites_e": {"Nb1": 1.19, "Nb2": 1.4, "Ru1": -0.45, "Ru2": -0.54, "Ru3": -0.77, "Ru4": -0.78}, "mean_basin_volumes_Å3": {"Sc": 10.0, "Nb": 12.7, "Ru": 16.7, "B": 7.7}}, "structure": {"cell": {"a": 13.259, "b": 13.294, "c": 3.048}, "sites": [["Sc", "4g", 0.1741, 0, 0], ["Nb", "4e", 0.25, 0.25, 0], ["Nb", "4i", 0, 0.3241, 0], ["Ru", "2c", 0.5, 0, 0.5], ["Ru", "2d", 0, 0, 0.5], ["Ru", "8q", 0.1034, 0.1812, 0.5], ["Ru", "8q", 0.173, 0.3927, 0.5], ["B", "4g", 0.3766, 0, 0], ["B", "4i", 0, 0.1195, 0]], "relaxed_in": "r²SCAN", "starting_structure": "a calculated one from the Materials Project"}, "ground_state": {"method": "r²SCAN", "program": "our DFT code", "energy_above_hull_meV_per_atom": 0, "magnetic_order": "none"}, "run_times": {"this_property": ["Our DFT code, r²SCAN single point with Bader charges (20 atoms, 324 k-points): 45 s on 16 vCPUs (Intel Xeon)."]}}